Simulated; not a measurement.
{"formula": "NaIn(TeO3)2", "space_group": "Pbca", "property": "relaxed structure and ground state", "method": {"name": "PBEsol", "program": "dft", "in_general": "The crystal is relaxed with density functional theory in a plane-wave PAW code, using PBEsol, a GGA functional, with spin. DFT starts from a learned potential's guess (PET-MAD or PET-OMat) where that lies near the starting structure, and from the starting structure too where the guess goes far. A few collinear magnetic orders are tried wherever a moment survives, and the relaxation keeps the starting symmetry unless such an order lowers it. All this is at 0 K, for perfectly ordered crystals, without zero-point energy, spin–orbit coupling, a Hubbard U or long-range dispersion forces."}, "values": {"volume_Å3_per_atom": 14.85, "density_g_per_cm3": 5.47, "formation_energy_eV_per_atom": -1.364, "band_gap_eV": 2.96, "least_direct_gap_eV": 2.96, "magnetic_order": "none"}, "structure": {"cell": {"a": 8.118, "b": 13.622, "c": 10.739}, "sites": [["Na", "8c", 0.1118, 0.1391, 0.2663], ["In", "8c", 0.2089, 0.0146, 0.0025], ["Te", "8c", 0.0362, 0.0849, 0.7215], ["Te", "8c", 0.1472, 0.7458, 0.016], ["O", "8c", 0.0016, 0.5135, 0.6265], ["O", "8c", 0.0892, 0.7313, 0.6818], ["O", "8c", 0.1023, 0.5324, 0.1357], ["O", "8c", 0.1582, 0.1696, 0.0481], ["O", "8c", 0.188, 0.5619, 0.8292], ["O", "8c", 0.2337, 0.1382, 0.475]], "relaxed_in": "PBEsol", "starting_structure": "a measured one from the Crystallography Open Database", "before_relaxation": {"space_group": "Pbca", "cell": {"a": 8.265, "b": 13.568, "c": 10.673}, "sites": [["Na", "8c", 0.1225, 0.145, 0.2648], ["In", "8c", 0.2052, 0.013, 0.0023], ["Te", "8c", 0.0307, 0.0799, 0.7187], ["Te", "8c", 0.1513, 0.7446, 0.0192], ["O", "8c", 0.0008, 0.5136, 0.6263], ["O", "8c", 0.1062, 0.7336, 0.6857], ["O", "8c", 0.1076, 0.533, 0.1338], ["O", "8c", 0.1596, 0.1678, 0.0417], ["O", "8c", 0.1824, 0.5548, 0.8313], ["O", "8c", 0.2391, 0.139, 0.4761]]}}, "measured": ["Measured at 298 K: a = 8.265 Å, b = 13.568 Å and c = 10.673 Å (Bae et al., Inorganic Chemistry, 2014; COD 4341254). The relaxed volume is 0.8% smaller. In the measured cell, the relaxed fractional coordinates put every atom within 0.15 Å of its measured place."], "notes_on_the_results": {"notes": ["Relaxed NaIn(TeO₃)₂: space group Pbca, 80 atoms in the primitive cell, 14.85 Å³ per atom, 5.47 g/cm³", "Neighbours: Na has 8 O at 2.41 to 3.14 Å. In has 6 O at 2.11 to 2.21 Å [InO₆ octahedron, angles 76 to 106°]. Te1 has 5 O (3 at 1.92 to 1.93 and 2 at 2.47 to 2.54 Å) [TeO₃ trigonal pyramid]. Te2 has 3 O (1 at 1.87, 1 at 1.90 and 1 at 1.92 Å) [TeO₃ trigonal pyramid]. O1 has 1 Te at 1.92 Å, 2 In at 2.18 and 2.20 Å and 1 Na at 2.72 Å. O2 has 2 Te at 1.87 and 2.47 Å and 2 Na at 2.47 and 3.14 Å. O3 has 1 Te at 1.92 Å, 1 In at 2.11 Å (Te–O–In 116°) and 2 Na at 2.50 and 3.08 Å. O4 and O6 have 1 Te at 1.90 to 1.92 Å, 1 In at 2.15 to 2.21 Å and 1 Na at 2.41 to 2.45 Å. O5 has 1 Te at 1.93 Å, 1 In at 2.14 Å (Te–O–In 132°) and 1 Na at 2.89 Å. The shortest Na–Te distance is 3.28 Å, Na–In 3.40 Å and In–In 3.42 Å.", "Formation energy: −1.364 eV per atom, from bcc Na (space group Im-3m), tetragonal In (space group I4/mmm), trigonal Te (space group P3_121) and O₂ molecules.", "Magnetism: no moments survive from a start with parallel spins.", "Band gap (PBEsol): 2.96 eV, direct, at Γ."]}, "run_times": {"this_calculation": ["The learned potential PET-MAD, first guess at the structure, which DFT may not use (80 atoms): 17 s on 4 vCPUs (AMD EPYC).", "PBEsol single point, 2 runs (80 atoms): 22 s (12 k-points, spin-polarised) and 1.8 min (36 k-points) on 16 vCPUs (AMD EPYC).", "PBEsol relaxation (80 atoms, 12 k-points, 8 steps): 49 s on 16 vCPUs (AMD EPYC).", "PBEsol single point with band energies, 2 runs (80 atoms, 12 k-points): 19 s (bands at 5 k-points) and 60 s (bands at 52 k-points) on 16 vCPUs.", "Together these used 70 vCPU-minutes."]}}